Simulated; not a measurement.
{"formula": "Pd4Au5Bi", "space_group": "C2/m", "property": "relaxed structure and formation energy", "method": {"name": "r²SCAN", "program": "dft", "known_error": "On alloys and other crystals with few anions or none in our tests, it missed measured formation enthalpies by 0.05 eV per atom and volumes by 1.5% on average. Its competing phases and elements may have used any of our builds. Put on one zero, their energies agreed within 0.13 meV per atom in nine of ten, but about one magnetic run in fifty ended in another state."}, "notes": ["A learned potential took the relaxation's first steps, and DFT finished it. No distortion of lower symmetry was looked for, except any that an order of spins or orbitals brings, so the crystal may be unstable against one.", "The values with spin–orbit coupling rest on a further run, with no atom moved. All the others leave it out. In our tests on four compounds of Pb, formation energies lay 0.12 eV per atom below measured enthalpies on average without the coupling, and 0.03 below with it.", "The hull is built from a list of measured and predicted phases of these elements, in the same method. Most of those were relaxed by a learned potential and then loosely by DFT, which in a few left the potential's cell as it was.", "In our tests the cohesive energies of 22 transition metals missed by 0.4 eV per atom on average, and a compound carries its elements' errors in proportion.", "Without spin–orbit coupling, which lowers free atoms of Tl, Pb, Bi and Po, the cohesive energy is too high.", "The states at the Fermi level are averaged over about 0.1 eV.", "A label such as Pd1 counts that element's sites, in the structure's order.", "The formation energy is relative to fcc Pd (ferromagnetic in r²SCAN, unlike the real metal; the moments lower that metal by about 10 meV per Pd atom), fcc Au and rhombohedral Bi.", "Our list of phases has no other structure of this formula, so none was compared."], "structure": {"cell": {"a": 13.904, "b": 4.275, "c": 6.95, "beta": 117.8}, "sites": [["Pd", "4i", 0.1781, 0, 0.9225], ["Pd", "4i", 0.4762, 0, 0.2429], ["Au", "2a", 0, 0, 0], ["Au", "4i", 0.3086, 0, 0.3754], ["Au", "4i", 0.3381, 0, 0.7987], ["Bi", "2c", 0, 0, 0.5]], "relaxed_in": "r²SCAN", "before_relaxation": {"source": "a calculated one from the Alexandria database", "space_group": "C2/m", "cell": {"a": 14.068, "b": 4.307, "c": 7.024, "beta": 117.86}, "sites": [["Pd", "4i", 0.1782, 0, 0.9238], ["Pd", "4i", 0.4764, 0, 0.2415], ["Au", "2a", 0, 0, 0], ["Au", "4i", 0.3107, 0, 0.3761], ["Au", "4i", 0.3372, 0, 0.7973], ["Bi", "2c", 0, 0, 0.5]]}}, "values": {"formation_energy_eV_per_atom": -0.055, "energy_above_hull_meV_per_atom": 95, "cohesive_energy_eV_per_atom": 3.63, "band_gap_eV": 0.0, "states_at_fermi_level_per_eV_per_atom": 0.31, "unenhanced_sommerfeld_coefficient_mJ_per_K2_per_mol_of_atoms": 0.72, "density_g_per_cm3": 14.72, "volume_Å3_per_atom": 18.27, "magnetic_order": "none", "formation_energy_with_spin_orbit_eV_per_atom": -0.033, "band_gap_with_spin_orbit_eV": 0.0, "states_at_fermi_level_with_spin_orbit_per_eV_per_atom": 0.34, "dimensions_of_bonding": 3, "is_polar": false, "nearest_neighbours_Å": {"Pd–Bi": 2.71, "Pd–Au": 2.73, "Au–Au": 2.77}, "neighbours": {"Pd1": "7 Au at 2.73 to 3.04 Å, 4 Pd (2 at 2.78 and 2 at 2.86 Å) and 1 Bi at 2.82 Å [cuboctahedron]", "Pd2": "2 Bi at 2.71 Å, 6 Au at 2.73 to 2.93 Å and 2 Pd at 2.86 Å", "Au1": "6 Pd (2 at 2.77 and 4 at 2.84 Å), 4 Au at 2.94 Å and 2 Bi at 3.48 Å", "Au2": "3 Au (1 at 2.77 and 2 at 2.81 Å), 5 Pd at 2.81 to 3.04 Å and 2 Bi at 3.20 Å", "Au3": "5 Pd (2 at 2.73, 1 at 2.77 and 2 at 2.96 Å) and 5 Au (1 at 2.77, 2 at 2.81 and 2 at 2.94 Å)", "Bi": "6 Pd (4 at 2.71 and 2 at 2.82 Å) and 6 Au (4 at 3.20 and 2 at 3.48 Å)"}, "lowest_mixture_of_other_formulas": [{"formula": "Pd3Au8", "space_group": "C2/m", "share_of_atoms": 0.688, "formation_energy_eV_per_atom": -0.099, "structure_is_from": "Alexandria"}, {"formula": "Pd5Bi2", "space_group": "C2/m", "share_of_atoms": 0.263, "formation_energy_eV_per_atom": -0.256, "structure_is_from": "the Materials Project"}, {"formula": "PdBi", "space_group": "P6_3/mmc", "share_of_atoms": 0.05, "formation_energy_eV_per_atom": -0.298, "structure_is_from": "the Materials Project"}], "energy_above_that_mixture_meV_per_atom": 95}, "notes_on_the_results": {"notes": ["No lower state came from starting with parallel spins."]}, "run_times": {"relaxation_and_ground_state": ["The learned potential PET-MAD, first guess at the structure, which DFT may not use (10 atoms): 8 s on 4 vCPUs (AMD EPYC).", "r²SCAN single point, 2 runs (10 atoms): 18 s (48 k-points, spin-polarised) and 21 s (200 k-points, light settings) on 4 vCPUs (Intel Xeon).", "r²SCAN single point, 3 runs (10 atoms): from 8 s to 12 s (both of those: 200 k-points, spin-polarised, light settings) on 16 vCPUs (Intel Xeon), summing to 31 s.", "r²SCAN relaxation, 2 runs (10 atoms): 11 s (225 k-points, 6 steps) and 20 s (480 k-points, 5 steps) on 16 vCPUs.", "r²SCAN single point with band energies (10 atoms, 240 k-points, bands at 368 k-points): 23 s on 16 vCPUs (Intel Xeon).", "r²SCAN single point with density of states (10 atoms, 135 k-points, 1,080-point k-mesh for the density of states): 10 s on 16 vCPUs (Intel Xeon).", "r²SCAN+SOC single point with density of states (10 atoms, 135 k-points, 1,080-point k-mesh for the density of states): 67 s on 16 vCPUs (Intel Xeon).", "Together these used 46 vCPU-minutes."]}}